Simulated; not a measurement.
{"formula": "EuScO3", "space_group": "Pnma", "property": "band gap and magnetic moments under pressure", "method": {"name": "r²SCAN, from cells of slightly less and more volume with the shape and atoms relaxed, at 0 K", "program": "dft", "known_error": "In our tests of r²SCAN on nine mostly stiff crystals without moments, the gap's dE/d ln V was on average 1.0 eV from the measured one and its dE/dP 7 meV per GPa, though a soft crystal's error per GPa can be many times that, and those tests say nothing of a magnet's slopes."}, "notes": ["The remaining notes are on the crystal's structure and ground state.", "r²SCAN puts Eu's filled 4f levels too high, which narrows the gap of a compound of divalent Eu or closes it, and its volume can be 5% too small. It also binds trivalent Eu too weakly, by about 0.6 eV for each Eu atom beyond its usual error, in our test against measurement.", "Beside the open 4f shell of trivalent Ce, Eu or Yb, the gap in r²SCAN usually opens at the 4f levels, and was 4 to 8 times too narrow in our tests on five oxides.", "r²SCAN can choose the wrong magnetic order, or give one to a crystal that really has none."], "caution": "Some of these results are doubtful; see the notes after them.", "structure": {"cell": {"a": 5.744, "b": 7.932, "c": 5.545}, "sites": [["Eu", "4c", 0.0522, 0.25, 0.4929], ["Sc", "4a", 0, 0, 0], ["O", "4c", 0.4548, 0.25, 0.611], ["O", "8d", 0.1881, 0.555, 0.6868]], "relaxed_in": "r²SCAN", "starting_structure": "a calculated one from the Materials Project"}, "values": {"gap_slope_with_pressure_meV_per_GPa": 7.0, "gap_slope_with_log_volume_eV": -1.19, "least_direct_gap_slope_with_log_volume_eV": -0.89, "log_moment_slope_with_log_volume": 0.16, "hydrostatic_bulk_modulus_GPa": 170}, "ground_state": {"method": "r²SCAN", "program": "dft", "energy_above_hull_meV_per_atom": 5, "band_gap_eV": 0.41, "magnetic_order": "ferromagnetic"}, "notes_on_the_results": {"notes": ["With 2% less and more volume (steps of 0.02 in ln V), and the shape and atoms relaxed, in the same magnetic order, the pressure changes by +3.55 and −3.24 GPa, which is a bulk modulus of 170 GPa. Each 1% of volume changes a by 0.30%, b by 0.35% and c by 0.35%.", "The r²SCAN gap changes by +23 meV when squeezed and by −24 meV when stretched, so dE/d ln V is −1.19 eV and dE/dP is 7.0 meV per GPa.", "The least direct gap changes by +17 meV when squeezed and by −18 meV when stretched, so its dE/d ln V is −0.89 eV and its dE/dP is 5.3 meV per GPa.", "The integral of the spin density's size, which is 1.27 μB per atom, changes by −0.31% when squeezed and by +0.34% when stretched, so d ln m/d ln V is 0.16. The net moment doesn't change.", "A slope of under 1 eV in the volume is within the method's error, so even its sign is unsure.", "The remaining notes are on the crystal's structure and ground state.", "Its Eu has a moment of about 6 μB, which marks it as trivalent, or nearly so. The real trivalent ion has no moment in its ground state, since its orbital moment, which is left out here, cancels its spin. r²SCAN also puts its one empty majority-spin 4f level at or just above the Fermi level, which closes any real gap or makes it far too narrow."]}, "run_times": {"this_property": ["r²SCAN relaxation in a fixed cell, 6 runs (20 atoms, 150 k-points, spin-polarised): from 34 s (2 steps) to 75 s (4 steps) on 16 vCPUs (Intel Xeon), summing to 5.4 min.", "r²SCAN single point with band energies, 3 runs (20 atoms, 150 k-points, bands at 50 k-points, spin-polarised): 37 to 49 s each on 16 vCPUs (Intel Xeon), summing to 2.2 min.", "Together these used 2.0 vCPU-hours."]}}